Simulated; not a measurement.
{"material": "amorphous SiO₂/largely crystalline HfO₂ with an oxide layer of Al", "family": "dipole layers between amorphous silica and largely crystalline hafnia", "design": {"dopant": "Al", "codopant": null, "share": 50}, "added_cations_1e14_per_cm2": {"Al": 7.26}, "method": "Learned potentials made this structure. NEP89 quenched the two films, and PET-MAD relaxed them, and then, with every mass set to 25 u, melted the middle of the stack at 5000 K, held it at 3200 K for 4.5 ps, cooled it to 1400 K in 9 ps and then to 100 K, and relaxed it. r²SCAN at 500 eV (PAW, Γ point, dipole correction) then relaxed it for up to 12 steps, towards 0.12 eV/Å. Atoms tagged 0 stayed where the potentials put them, and those tagged 2 moved as one body. The undoped stacks' and crystalline oxides' values were calculated beforehand in the DFT code, with the same PAW files. A threshold shift is the vacuum step of a blank, which is the same stack with a layer of HfO₂, less this stack's.", "check_against_measurements": "This method missed its check: for six elements, differences between mean shifts were 0.32 V off, where 0.25 was allowed and predicting no change gives 0.44. That supports a large change's direction, and not its size. The other quantities are unchecked. Measured with Al alone, in other stacks: +40 mV for each 10¹⁴/cm² (Suarez-Segovia et al., IEEE Electron Device Letters), and +0.12 V for 0.56 nm of its oxide (Zheng et al., IEEE Transactions on Electron Devices, 2022).", "limits": "There is no silicon channel, gate metal or fixed charge, and the layer was put at the interface by hand. The potentials have no explicit long-range electrostatics. PET-MAD's energies favour large dipoles more than r²SCAN's do, so it probably exaggerates differences between layers. The slab's free faces can set its gap. The melt's height is fixed by an assumed volume for each oxide, which the added thickness mostly repeats.", "note": "This is one small glass. Its step scatters from glass to glass by 0.6 to 1.2 V, depending on the layer, so only the mean of many is a prediction. A state's shares are as the DFT code divides it among the atoms, and another division would give other shares.", "zero_of_the_shifts": "The blank only adds HfO₂ to HfO₂, which should shift nothing, yet its vacuum step lies 0.26 ± 0.05 V from that of the stack with no layer, for an unknown cause. So the zero of these shifts is unsure by about that much, and those from the blank were mostly more negative than the measured ones.", "threshold_shift_of_all_cells_V": {"mean": 0.183, "standard_error": 0.08, "cells": 128, "mean_from_the_stack_with_no_layer": 0.448}, "r2SCAN": {"vacuum_step_hafnia_less_silica_eV": -3.165, "slab_gap_eV": 3.315, "highest_filled_state_shares": {"O": 0.95, "Si": 0.03, "Hf": 0.0, "Al": 0.02}, "lowest_empty_state_shares": {"O": 0.41, "Si": 0.0, "Hf": 0.57, "Al": 0.01}, "threshold_shift_V": 1.485, "largest_force_left_eV_per_angstrom": 0.105, "dopants": {"Al": {"effective_coordination_number": 3.91, "oxygen_bond_angstrom": 1.778, "share_of_its_oxygens_on_Si": 0.48, "share_of_its_oxygens_on_Hf": 0.48}}, "Si_O_Si_bridges": 38, "oxygens_on_one_Si": 20, "O_O_bonds": 0}, "structure_from_the_learned_potentials": {"cell_angstrom": [10.5, 10.5, 29.0], "elements": "O O Si O O Si O Si Si O O O Si O O O O O O O O O O Si O O O O O Si Si O Si Si O O O O Si O O O O Si Si O Si Si Si O O Si Si O Si O O O Si O O O Si O Si O O Si O O O Si O O Hf O O O Hf O Hf O O O O O O Hf O O Hf O O O O O Hf O Hf O Hf O Hf O Hf Hf O Hf Hf Hf O Hf O O Hf O O Hf O Hf O Hf O O O O O O O O Hf Hf O Hf O O O O Hf O Hf O O O O O O O Al Al O O Al Al Al Al O O O O O Al Al O", "tags": "10111001000001111011110001100110010111100010001010000010110100100001101012122121121112211211112112221122221222212121212211221221111211122221121211111111111111111111", "positions_angstrom": [[6.845, 6.704, 11.196], [4.267, 9.809, 8.974], [2.645, 8.749, 11.98], [2.444, 2.551, 12.197], [1.454, 7.797, 12.626], [1.011, 0.326, 6.927], [6.202, 9.382, 7.053], [7.984, 10.486, 12.613], [4.406, 6.244, 7.395], [1.91, 1.123, 5.825], [3.037, 5.492, 7.786], [6.726, 3.792, 5.366], [10.164, 8.204, 6.814], [0.947, 6.38, 10.448], [9.346, 10.067, 13.384], [0.476, 6.464, 17.761], [0.29, 1.407, 10.582], [7.624, 4.59, 7.784], [2.162, 9.081, 10.449], [6.872, 0.616, 13.619], [3.008, 10.168, 12.655], [2.899, 1.12, 10.218], [8.337, 10.475, 8.044], [10.288, 6.881, 9.355], [7.386, 8.302, 9.092], [1.855, 3.806, 9.497], [7.609, 9.222, 11.63], [5.408, 3.419, 7.647], [9.9, 5.67, 8.349], [0.213, 5.762, 16.355], [6.437, 5.159, 11.403], [10.489, 1.35, 7.632], [3.357, 1.663, 6.352], [1.02, 6.289, 12.109], [8.288, 2.269, 6.712], [9.149, 0.514, 15.89], [10.211, 5.716, 12.836], [9.674, 3.545, 11.379], [7.737, 7.941, 10.632], [9.252, 4.658, 5.862], [2.946, 2.609, 7.633], [0.332, 9.541, 6.201], [3.938, 7.798, 11.924], [2.288, 4.052, 7.961], [7.985, 3.82, 6.394], [8.599, 2.178, 9.348], [9.366, 2.103, 10.773], [4.647, 9.438, 7.433], [2.773, 10.182, 9.471], [0.233, 6.815, 6.179], [1.908, 10.267, 8.151], [6.268, 4.406, 8.637], [8.918, 1.454, 7.95], [4.84, 5.424, 6.03], [1.514, 0.188, 16.439], [10.433, 8.205, 8.428], [0.167, 4.103, 16.614], [6.615, 4.116, 10.156], [7.622, 9.087, 7.707], [9.202, 7.3, 10.496], [4.16, 0.255, 6.58], [5.475, 5.844, 8.604], [9.815, 9.905, 14.913], [4.175, 7.852, 7.186], [10.364, 5.351, 6.817], [8.543, 8.26, 6.654], [1.026, 4.237, 6.96], [1.513, 3.146, 16.5], [4.918, 5.058, 11.832], [4.233, 2.712, 5.436], [8.278, 1.335, 11.725], [5.255, 3.833, 6.051], [8.179, 2.39, 17.537], [6.714, 0.766, 23.574], [6.906, 2.54, 19.375], [6.717, 4.265, 23.584], [1.463, 0.764, 23.575], [9.004, 3.373, 14.272], [2.758, 9.506, 23.206], [6.448, 7.224, 16.011], [6.942, 5.864, 19.578], [9.484, 2.514, 21.815], [5.544, 0.648, 19.962], [3.083, 0.374, 16.658], [5.414, 4.182, 19.984], [9.156, 7.766, 23.627], [6.762, 6.012, 21.622], [4.247, 4.344, 18.217], [3.181, 6.028, 18.981], [6.759, 9.515, 21.617], [1.29, 5.997, 19.472], [6.674, 4.401, 15.67], [2.668, 1.147, 19.453], [8.115, 7.159, 18.737], [6.763, 2.522, 21.62], [5.177, 1.627, 11.691], [8.451, 3.792, 16.043], [1.511, 6.01, 21.622], [2.761, 2.509, 23.208], [6.715, 7.767, 23.576], [6.891, 9.556, 19.458], [7.974, 4.202, 19.432], [8.01, 9.512, 23.201], [4.231, 9.508, 21.815], [0.097, 0.763, 22.101], [8.011, 2.512, 23.205], [5.724, 7.799, 19.986], [8.011, 6.012, 23.207], [2.76, 6.007, 23.21], [0.096, 7.762, 22.101], [3.904, 7.76, 23.632], [4.225, 0.612, 18.302], [3.909, 4.258, 23.634], [0.224, 0.977, 19.81], [5.345, 7.76, 22.104], [0.603, 7.862, 19.999], [4.233, 6.01, 21.822], [6.196, 2.442, 13.045], [1.463, 7.759, 23.577], [0.1, 4.263, 22.105], [0.832, 1.686, 16.807], [9.301, 0.701, 17.865], [9.156, 0.76, 23.626], [9.482, 9.514, 21.809], [4.022, 5.103, 16.382], [3.904, 0.754, 23.628], [1.513, 2.519, 21.621], [3.253, 9.131, 19.031], [0.682, 4.098, 19.921], [0.688, 9.91, 17.662], [4.452, 7.729, 18.137], [5.35, 4.262, 22.109], [5.61, 5.92, 18.087], [1.472, 9.69, 19.53], [2.371, 3.42, 17.903], [4.236, 2.512, 21.821], [1.509, 9.51, 21.618], [9.159, 4.261, 23.628], [5.345, 0.76, 22.102], [9.42, 8.445, 15.468], [8.172, 7.668, 16.765], [1.466, 4.262, 23.583], [9.085, 5.846, 16.105], [9.484, 6.012, 21.818], [5.543, 9.511, 17.93], [1.365, 6.102, 15.324], [5.197, 2.45, 18.055], [2.139, 3.315, 15.065], [2.917, 3.625, 13.506], [3.539, 1.136, 11.916], [4.586, 3.139, 13.868], [8.258, 9.484, 17.893], [5.568, 5.738, 15.572], [1.424, 2.414, 19.77], [3.958, 6.244, 12.596], [3.048, 6.414, 15.556], [0.956, 10.129, 15.047], [4.343, 6.285, 14.316], [3.399, 7.77, 16.548], [7.318, 4.386, 12.562], [8.014, 0.822, 19.548], [1.68, 2.455, 10.55], [9.146, 4.341, 12.802], [2.369, 5.329, 12.664]]}, "structure_after_r2SCAN": {"cell_angstrom": [10.5, 10.5, 29.0], "elements": "O O Si O O Si O Si Si O O O Si O O O O O O O O O O Si O O O O O Si Si O Si Si O O O O Si O O O O Si Si O Si Si Si O O Si Si O Si O O O Si O O O Si O Si O O Si O O O Si O O Hf O O O Hf O Hf O O O O O O Hf O O Hf O O O O O Hf O Hf O Hf O Hf O Hf Hf O Hf Hf Hf O Hf O O Hf O O Hf O Hf O Hf O O O O O O O O Hf Hf O Hf O O O O Hf O Hf O O O O O O O Al Al O O Al Al Al Al O O O O O Al Al O", "tags": "10111001000001111011110001100110010111100010001010000010110100100001101012122121121112211211112112221122221222212121212211221221111211122221121211111111111111111111", "positions_angstrom": [[6.855, 6.726, 11.21], [4.267, 9.809, 8.974], [2.635, 8.744, 11.94], [2.396, 2.542, 12.218], [1.463, 7.798, 12.633], [1.011, 0.326, 6.927], [6.202, 9.382, 7.053], [7.919, 10.552, 12.591], [4.406, 6.244, 7.395], [1.91, 1.123, 5.825], [3.037, 5.492, 7.786], [6.726, 3.792, 5.366], [10.164, 8.204, 6.814], [0.944, 6.375, 10.454], [9.3, 10.216, 13.378], [0.427, 6.673, 17.76], [0.248, 1.441, 10.653], [7.624, 4.59, 7.784], [2.12, 9.095, 10.434], [6.794, 0.659, 13.6], [3.024, 10.138, 12.649], [2.866, 1.113, 10.23], [8.337, 10.475, 8.044], [10.288, 6.881, 9.355], [7.386, 8.302, 9.092], [1.855, 3.8, 9.503], [7.606, 9.254, 11.631], [5.408, 3.419, 7.647], [9.9, 5.67, 8.349], [0.16, 5.969, 16.356], [6.428, 5.187, 11.397], [10.489, 1.35, 7.632], [3.357, 1.663, 6.352], [1.002, 6.3, 12.109], [8.288, 2.269, 6.712], [9.07, 0.713, 15.887], [10.192, 5.757, 12.855], [9.61, 3.603, 11.378], [7.744, 7.965, 10.63], [9.252, 4.658, 5.862], [2.946, 2.609, 7.633], [0.332, 9.541, 6.201], [3.905, 7.773, 11.805], [2.288, 4.052, 7.961], [7.985, 3.82, 6.394], [8.599, 2.178, 9.348], [9.327, 2.152, 10.784], [4.647, 9.438, 7.433], [2.772, 10.181, 9.463], [0.233, 6.815, 6.179], [1.908, 10.267, 8.151], [6.268, 4.406, 8.637], [8.918, 1.454, 7.95], [4.84, 5.424, 6.03], [1.431, 0.396, 16.465], [10.433, 8.205, 8.428], [0.111, 4.313, 16.627], [6.604, 4.127, 10.167], [7.622, 9.087, 7.707], [9.212, 7.324, 10.504], [4.16, 0.255, 6.58], [5.475, 5.844, 8.604], [9.754, 10.113, 14.91], [4.175, 7.852, 7.186], [10.364, 5.351, 6.817], [8.543, 8.26, 6.654], [1.026, 4.237, 6.96], [1.437, 3.331, 16.52], [4.914, 5.068, 11.847], [4.233, 2.712, 5.436], [8.196, 1.416, 11.725], [5.255, 3.833, 6.051], [8.103, 2.614, 17.544], [6.7, 1.004, 23.586], [6.856, 2.768, 19.364], [6.703, 4.503, 23.596], [1.449, 1.002, 23.587], [8.984, 3.496, 14.317], [2.744, 9.744, 23.218], [6.367, 7.433, 16.049], [6.871, 6.091, 19.579], [9.47, 2.751, 21.827], [5.495, 0.884, 19.973], [2.996, 0.593, 16.693], [5.361, 4.412, 19.993], [9.142, 8.003, 23.639], [6.748, 6.25, 21.635], [4.184, 4.563, 18.201], [3.111, 6.243, 18.981], [6.745, 9.753, 21.629], [1.231, 6.231, 19.478], [6.641, 4.628, 15.664], [2.623, 1.364, 19.483], [8.057, 7.346, 18.71], [6.749, 2.76, 21.633], [5.113, 1.675, 11.674], [8.406, 4.0, 16.041], [1.497, 6.248, 21.635], [2.747, 2.747, 23.22], [6.701, 8.004, 23.588], [6.827, 9.791, 19.455], [7.913, 4.435, 19.44], [7.996, 9.75, 23.213], [4.217, 9.746, 21.827], [0.083, 1.001, 22.113], [7.997, 2.749, 23.217], [5.688, 8.029, 19.995], [7.997, 6.25, 23.22], [2.746, 6.245, 23.222], [0.082, 8.0, 22.114], [3.89, 7.997, 23.645], [4.165, 0.839, 18.305], [3.895, 4.496, 23.647], [0.187, 1.203, 19.846], [5.331, 7.998, 22.117], [0.557, 8.093, 20.016], [4.219, 6.248, 21.834], [6.127, 2.488, 13.014], [1.449, 7.997, 23.59], [0.086, 4.501, 22.117], [0.736, 1.886, 16.866], [9.224, 0.914, 17.85], [9.141, 0.998, 23.638], [9.468, 9.752, 21.821], [3.974, 5.298, 16.364], [3.889, 0.992, 23.64], [1.499, 2.757, 21.634], [3.197, 9.348, 19.026], [0.65, 4.324, 19.939], [0.617, 10.106, 17.682], [4.399, 7.949, 18.108], [5.336, 4.5, 22.121], [5.531, 6.134, 18.096], [1.426, 9.918, 19.537], [2.311, 3.623, 17.906], [4.222, 2.75, 21.833], [1.495, 9.748, 21.631], [9.145, 4.498, 23.641], [5.331, 0.998, 22.115], [9.384, 8.655, 15.486], [8.111, 7.879, 16.755], [1.452, 4.5, 23.595], [9.033, 6.058, 16.108], [9.469, 6.25, 21.831], [5.478, 9.748, 17.933], [1.316, 6.284, 15.325], [5.136, 2.669, 18.06], [2.068, 3.424, 15.082], [2.861, 3.636, 13.507], [3.493, 1.135, 11.923], [4.529, 3.17, 13.895], [8.184, 9.694, 17.902], [5.521, 5.944, 15.542], [1.376, 2.636, 19.782], [3.933, 6.261, 12.562], [3.002, 6.6, 15.51], [0.887, 10.373, 15.055], [4.307, 6.458, 14.282], [3.352, 7.946, 16.528], [7.285, 4.417, 12.577], [7.962, 1.052, 19.547], [1.659, 2.451, 10.548], [9.107, 4.398, 12.803], [2.347, 5.331, 12.681]]}, "run_times": ["melt and quench of 2 cells with the learned potential PET-MAD, 64 runs (164 atoms): 2,243 to 5,578 s each on 4 vCPUs (AMD EPYC, Intel Xeon).", "r²SCAN relaxation, 128 runs (164 atoms): 92 to 671 s each on 16 vCPUs (AMD EPYC, Intel Xeon).", "HSE06 single point, 4 runs (164 atoms): 344 to 856 s each on 16 vCPUs (AMD EPYC, Intel Xeon)."]}